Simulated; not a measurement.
{"formula": "LiBa2Ag4Al5", "space_group": "Amm2", "property": "Bader charges", "method": {"name": "r²SCAN, with Bader's analysis of the density", "program": "our DFT code", "known_error": "In our tests on over 100 crystals, our DFT code's and VASP's mean charges of an element differed by 0.01 e in the median, and by about 0.3 e at most, in perchlorates, where our DFT code's match a calculation with all the electrons."}, "notes": ["Sites are numbered by element in the order of the structure's list, and are given only where an element's atoms differ by 0.05 e or more.", "A Bader charge is not an oxidation state: in a salt it's usually smaller, and in an alloy it also counts how the atoms share the space.", "Our own script averages the atoms' charges, and gives any maximum of the density on a bond between two like atoms of a non-metal or metalloid to those atoms.", "Electrons between the atoms, as in an electride, count as an atom's unless the density has a maximum there."], "values": {"mean_charges_e": {"Li": 0.84, "Ba": 1.22, "Ag": -1.34, "Al": 0.41}, "charges_of_unlike_sites_e": {"Ag1": -1.39, "Ag2": -1.29, "Al1": -0.31, "Al2": 0.59}, "mean_basin_volumes_Å3": {"Li": 3.6, "Ba": 28.8, "Ag": 29.0, "Al": 17.7}}, "structure": {"cell": {"a": 5.541, "b": 11.06, "c": 8.67}, "sites": [["Li", "2a", 0, 0, 0], ["Ba", "2a", 0, 0, 0.4062], ["Ba", "2b", 0.5, 0, 0.7476], ["Ag", "4d", 0, 0.1994, 0.8028], ["Ag", "4e", 0.5, 0.1907, 0.3497], ["Al", "2b", 0.5, 0, 0.1542], ["Al", "8f", 0.2498, 0.2049, 0.0725]], "relaxed_in": "r²SCAN", "starting_structure": "a calculated one, made by putting other elements into a structure from the Materials Project or the Crystallography Open Database and relaxing it with the learned potential PET-OMat"}, "ground_state": {"method": "r²SCAN", "program": "our DFT code", "energy_above_hull_meV_per_atom": 3, "magnetic_order": "none"}, "run_times": {"this_property": ["Our DFT code, r²SCAN single point with Bader charges (12 atoms, 360 k-points): 15 s on 16 vCPUs (AMD EPYC)."]}}